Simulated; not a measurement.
{"formula": "Y2Zn2Ga", "space_group": "C2/m", "property": "optical response and colour of a metal", "method": {"name": "r²SCAN", "program": "dft", "known_error": "In our tests on 21 metals, its reflectance near 633 nm missed the measured one by 4 percentage points in the median, but by 19 to 28 in copper, TiN and AuAl₂, and in an earlier test by 38 in VN."}, "notes": ["The spectrum is that of independent particles, without local fields or spin–orbit coupling. The free electrons' damping isn't calculated, but taken as 0.1 eV. The transitions between bands are smeared by 0.1 eV, and their lifetimes, which would smooth peaks and dips, are left out.", "A reflectance is a flat surface's at normal incidence, and the colour is that of its mirror reflection in daylight. They and ε are means over polarisations. The film is free-standing and has that mean ε, and the sunlight is AM1.5G. The sphere is far smaller than the wavelength, and a value for a range is a mean over photon energy.", "The lowest plasmon is taken as the first energy at which ε₁ rises through zero with an ε₂ under 2, or under 5 if that zero is sharp. The strongest peak of energy loss can lie far higher. Over 8 eV ε₁ often grazes zero, so the plasmon can be many eV wide, and another zero could have counted. Its energy hasn't been tested against measurement."], "structure": {"cell": {"a": 10.54, "b": 4.327, "c": 10.562, "beta": 117.61}, "sites": [["Y", "4i", 0.0198, 0, 0.3368], ["Y", "4i", 0.1913, 0, 0.1039], ["Zn", "4i", 0.3601, 0, 0.4407], ["Zn", "4i", 0.4827, 0, 0.1149], ["Ga", "4i", 0.2739, 0, 0.661]], "relaxed_in": "r²SCAN", "starting_structure": "a calculated one from the Alexandria database"}, "values": {"unscreened_plasma_energy_of_free_electrons_eV": 2.76, "least_unscreened_plasma_energy_over_polarisations_eV": 2.39, "polarisation_of_plasmon_and_onset": "in the direction in which the crystal conducts best", "lowest_plasmon_eV": 13.35, "interband_onset_eV": null, "reflectance_percent": {"450 nm": 43, "550 nm": 49, "633 nm": 55, "650 nm": 56}, "permittivity_at_633_nm": {"ε1": -4.3, "ε2": 15}, "interband_ε2": {"0.5 eV": 75, "0.75 eV": 50, "1 eV": 42, "1.25 eV": 29, "1.5 eV": 20, "2 eV": 14, "3 eV": 10, "5 eV": 8.8}, "plasmonic_quality_−ε1/ε2_at_633_nm": 0.29, "colour_CIELAB": {"L*": 75, "a*": 4, "b*": 7, "C*": 8}, "sunlight_absorbed_by_an_opaque_piece_percent": 43, "daylight_through_a_10_nm_film_percent": 35, "width_of_hyperbolic_range_eV": 0.0, "absorption_of_a_small_sphere_in_water_um2_per_um3": {"400 to 700 nm": 21, "700 to 1350 nm": 6.1}, "mean_interband_ε2_from_800_to_2500_nm": 41}, "ground_state": {"method": "r²SCAN", "program": "dft", "energy_above_hull_meV_per_atom": 53, "magnetic_order": "none"}, "notes_on_the_results": {"notes": ["The free electrons' plasma energy is 2.76 eV (3.2 along b, 2.6 nearly perpendicular to the bc plane and 2.4 at 7° from c). The plasmon is given for light polarised in the direction in which the crystal conducts best. That polarisation's ε₁ first rises through zero at 2.16 eV, but with an ε₂ of 11 that is too damped to count as a plasmon. The lowest zero that is sharp, or has little loss, is the plasmon at 13.35 eV.", "For light polarised in the direction in which the crystal conducts best, the ε₂ of the transitions between bands is already over 1 at 0.3 eV, the lowest energy that is looked at, so no onset is given. A clear window, in which it stays under 1 just above the plasmon, is looked for only where the plasmon lies under 5 eV.", "At 633 nm, by axis, ε is −6.1 + 19i at 3° from a, −5.0 + 13i nearly perpendicular to the ab plane and −1.9 + 13i along b. Depending on the polarisation, the reflectance runs from 50 to 60%, a contrast of 10 points.", "The absorption of a small sphere of it in water has no strong, clear peak between 0.5 and 5 eV, but rises to 60 μm² per μm³ by 5 eV. The sphere's plasmon needs ε₁ near −3.5 and a small ε₂.", "From 2.17 eV to 4.58 eV, ε₁ is negative for one polarisation and positive for another, and that is the widest of several such stretches. But to count as hyperbolic it has to be larger in size than ε₂ in both, and no such range is 0.05 eV wide. Within that stretch it comes nearest at 2.48 eV, where ε is −3.6 + 12i at 12° from a and 2.5 + 11i along b."]}, "run_times": {"this_property": ["r²SCAN single point with independent-particle optics (10 atoms, 300 k-points, 142 bands, k·p interpolation between the k-points): 82 s on 16 vCPUs (Intel Xeon)."]}}